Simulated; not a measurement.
{"formula": "Sr2PbV2O8", "space_group": "R3m", "property": "band gap", "method": {"name": "HSE06, without phonons or spin–orbit coupling, but for the values that name the coupling", "program": "dft"}, "notes": ["HSE06's band edges were sought on its k-mesh, at points where the ground state's bands lie at or near their edges, and where its own levels pointed to a narrower gap. So a place that symmetry doesn't fix is usually taken from those bands, and is only rough.", "The change that spin–orbit coupling makes to the gap is from HSE06 made self-consistent with it.", "Coordinates of k are in the reciprocal axes of the conventional cell."], "values": {"band_gap_eV": 4.76, "gap_type": "indirect", "valence_top_at": "near k = (0.28, 0.28, 0)", "conduction_bottom_at": "zone-boundary point k = (0, 0.5, 1)", "least_direct_gap_eV": 4.93, "least_direct_gap_at": "near k = (0.33, 0.33, 0)", "band_gap_with_spin_orbit_eV": 4.46, "least_direct_gap_with_spin_orbit_eV": 4.5}, "structure": {"cell": {"a": 5.637, "c": 20.158}, "sites": [["Sr", "3a", 0, 0, 0], ["Sr", "3a", 0, 0, 0.2007], ["Pb", "3a", 0, 0, 0.4032], ["V", "3a", 0, 0, 0.6061], ["V", "3a", 0, 0, 0.7954], ["O", "3a", 0, 0, 0.5219], ["O", "3a", 0, 0, 0.8792], ["O", "9b", 0.1656, 0.8344, 0.7668], ["O", "9b", 0.1681, 0.8319, 0.301]], "relaxed_in": "r²SCAN", "starting_structure": "a calculated one, made by putting other elements into a structure from the Materials Project or the Crystallography Open Database and relaxing it with the learned potential PET-OMat"}, "ground_state": {"method": "r²SCAN", "program": "dft", "energy_above_hull_meV_per_atom": 4, "band_gap_eV": 3.86, "band_gap_with_spin_orbit_eV": 3.61, "magnetic_order": "none"}, "notes_on_the_results": {"on_the_method": {"known_error": "In our tests on 35 oxides of early transition metals to which it gave over 4 eV, HSE06's gap was always wider than the measured one, mostly an edge of absorption, by 1.0 eV on average."}}, "run_times": {"this_property": ["HSE06 single point with band energies, 2 runs (13 atoms): 12 s (36 k-points, bands at 4 k-points) and 17 s (25 k-points, bands at 5 k-points) on 16 vCPUs.", "HSE06+SOC single point with band energies (13 atoms, 25 k-points, bands at 5 k-points): 2.6 min on 16 vCPUs (Intel Xeon 6975P-C).", "Together these used 50 vCPU-minutes."]}}